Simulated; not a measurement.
{"formula": "Ti5Ir4In", "space_group": "P4/mmm", "property": "Bader charges", "method": {"name": "r²SCAN, with Bader's analysis of the density", "program": "our DFT code", "known_error": "In our tests on over 100 crystals, our DFT code's and VASP's mean charges of an element differed by 0.01 e in the median, and by about 0.3 e at most, in perchlorates, where our DFT code's match a calculation with all the electrons."}, "notes": ["Sites are numbered by element in the order of the structure's list, and are given only where an element's atoms differ by 0.05 e or more.", "A Bader charge is not an oxidation state: in a salt it's usually smaller, and in an alloy it also counts how the atoms share the space.", "Our own script averages the atoms' charges, and gives any maximum of the density on a bond between two like atoms of a non-metal or metalloid to those atoms.", "Electrons between the atoms, as in an electride, count as an atom's unless the density has a maximum there.", "The values leave out spin–orbit coupling.", "The remaining notes are on the crystal's structure and ground state.", "r²SCAN can give a metal moments that are too large, or that the real one lacks, and can choose the wrong order."], "structure": {"cell": {"a": 2.934, "c": 18.354}, "sites": [["Ti", "1a", 0, 0, 0], ["Ti", "2g", 0, 0, 0.1892], ["Ti", "2g", 0, 0, 0.3764], ["Ir", "2h", 0.5, 0.5, 0.1002], ["Ir", "2h", 0.5, 0.5, 0.2797], ["In", "1d", 0.5, 0.5, 0.5]], "relaxed_in": "r²SCAN", "starting_structure": "a calculated one from the Alexandria database"}, "values": {"mean_charges_e": {"Ti": 1.43, "Ir": -1.58, "In": -0.82}, "charges_of_unlike_sites_e": {"Ti1": 1.51, "Ti2": 1.57, "Ti3": 1.24, "Ir1": -1.54, "Ir2": -1.62}, "mean_basin_volumes_Å3": {"Ti": 9.8, "Ir": 21.1, "In": 24.4}}, "ground_state": {"method": "r²SCAN", "program": "our DFT code", "energy_above_hull_meV_per_atom": 22, "magnetic_order": "ferrimagnetic", "kind_of_order_is_decided_in_this_method": false}, "run_times": {"this_property": ["Our DFT code, r²SCAN single point with Bader charges (10 atoms, 576 k-points, spin-polarised): 54 s on 16 vCPUs (AMD EPYC)."]}}